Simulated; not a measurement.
{"formula": "VSF3", "space_group": "P2_1/c", "property": "orbital make-up of the electronic states", "method": {"name": "r²SCAN+U (U = 1 eV on V), with Löwdin's projections of the states", "program": "our DFT code", "known_error": "In our tests on eleven compounds of Cr to Ni, VASP's U, which acts on other orbitals than our DFT code's, gave the d states 1 to 9 points more of the valence edge, in one made the lowest empty state another band's, and moved the d states' centre up by up to 0.4 eV and the anion's p down by up to 0.6 in the five where those were compared, while another choice of orbitals often changes a share by 10 to 60% of itself."}, "notes": ["Our DFT code projects the states on free atoms' orbitals, made orthogonal by Löwdin's method, and our own script averages over energy, so counts and shares are approximate.", "A shell's centre is the mean energy of the middle 80% of its filled states, over all its element's atoms, and its marks are the means around their 10% and 90% points. Its count includes its share of the bonds, so a formally empty shell has one too.", "What a shell has below the lowest energy that is counted, as in the 2s bands of N, O and F, is left out, so its count can be short.", "Energies are from the valence-band top, and states are counted down to −12 eV. A shell may have gaps between its marks, so its centre is a mean and needn't be a level. Weight in a distant band can pull a mark far out, and the centre too.", "The U lowers the filled states of the shell that it acts on and raises the empty ones, so these figures depend on its size.", "The shares of the highest filled and the lowest empty state are means over any states that are degenerate with them. Those within 0.3 eV can differ, since a flatter band nearby can outweigh that state.", "The rest of the states lies in shells that aren't named, such as most elements' outer s, or in no orbital, as between the atoms. Most metals' empty p shells aren't projected on, so their neighbours' counts and shares take in part of that weight.", "The remaining notes are on the crystal's structure and ground state.", "In our tests on five chlorides and bromides, the gap in r²SCAN with a U was up to 1.5 eV too narrow. We have tested no fluoride, whose gap may be several eV too narrow.", "r²SCAN+U can choose the wrong magnetic order, or give one to a crystal that really has none."], "caution": "The crystal's structure or ground state is in some doubt; see the notes after the results.", "values": {"filled_shells": {"V 3d": {"electrons_per_atom": 3.0, "centre_eV": -2.24, "lower_mark_eV": -6.1, "upper_mark_eV": 0.0}, "S 3p": {"electrons_per_atom": 3.8, "centre_eV": -3.13, "lower_mark_eV": -6.1, "upper_mark_eV": -0.3}, "F 2p": {"electrons_per_atom": 5.6, "centre_eV": -4.72, "lower_mark_eV": -6.3, "upper_mark_eV": -3.2}}, "shares_within_0.3_eV_of_the_valence_band_top_percent": {"V 3d": 53, "S 3p": 31, "F 2p": 13, "the rest": 3}, "shares_within_0.3_eV_of_the_conduction_band_bottom_percent": {"S 3p": 80, "V 3d": 12, "F 2p": 6, "the rest": 2}, "shares_of_the_highest_filled_state_percent": {"V 3d": 64, "F 2p": 17, "S 3p": 16, "the rest": 2}, "shares_of_the_lowest_empty_state_percent": {"S 3p": 77, "V 3d": 16, "F 2p": 5, "the rest": 3}}, "structure": {"cell": {"a": 6.024, "b": 5.173, "c": 9.86, "beta": 105.87}, "sites": [["V", "4e", 0.1365, 0.1208, 0.393], ["S", "4e", 0.4147, 0.077, 0.0576], ["F", "4e", 0.0645, 0.1033, 0.7629], ["F", "4e", 0.1306, 0.6713, 0.0269], ["F", "4e", 0.3846, -0.0065, 0.3477]], "relaxed_in": "r²SCAN+U (U = 1 eV on V)", "starting_structure": "a calculated one from the Open Quantum Materials Database"}, "ground_state": {"method": "r²SCAN+U", "program": "our DFT code", "energy_above_hull_meV_per_atom": 275, "magnetic_order": "antiferromagnetic"}, "notes_on_the_results": {"notes": ["The remaining notes are on the crystal's structure and ground state.", "The crystal's relaxation moved far from the starting structure.", "The electrons with a U may settle in several states, and this is the lowest that a search found in this cell."]}, "run_times": {"this_property": ["Our DFT code, r²SCAN+U single point with density of states (20 atoms, 75 k-points, 660-point k-mesh for the density of states, spin-polarised): 2.0 min on 16 vCPUs (AMD EPYC)."]}}